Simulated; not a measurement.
{"material": "amorphous SiO₂/largely crystalline HfO₂ with an oxide layer of 75% Pa and 25% V", "family": "dipole layers between amorphous silica and largely crystalline hafnia", "design": {"dopant": "V", "codopant": "Pa", "share": 75}, "added_cations_1e14_per_cm2": {"Pa": 5.44, "V": 1.81}, "method": "Learned potentials made this structure. NEP89 quenched the two films, and PET-MAD relaxed them, and then, with every mass set to 25 u, melted the middle of the stack at 5000 K, held it at 3200 K for 4.5 ps, cooled it to 1400 K in 9 ps and then to 100 K, and relaxed it. r²SCAN at 500 eV (PAW, Γ point, dipole correction) then relaxed it for up to 12 steps, towards 0.12 eV/Å. Atoms tagged 0 stayed where the potentials put them, and those tagged 2 moved as one body. The undoped stacks' and crystalline oxides' values were calculated beforehand in the DFT code, with the same PAW files. A threshold shift is the vacuum step of a blank, which is the same stack with a layer of HfO₂, less this stack's.", "check_against_measurements": "This method missed its check: for six elements, differences between mean shifts were 0.32 V off, where 0.25 was allowed and predicting no change gives 0.44. That supports a large change's direction, and not its size. The other quantities are unchecked. No measured shift was compared for Pa. No measured shift was compared for V.", "limits": "There is no silicon channel, gate metal or fixed charge, and the layer was put at the interface by hand. The potentials have no explicit long-range electrostatics. PET-MAD's energies favour large dipoles more than r²SCAN's do, so it probably exaggerates differences between layers. The slab's free faces can set its gap. The melt's height is fixed by an assumed volume for each oxide, which the added thickness mostly repeats.", "note": "This is one small glass. Its step scatters from glass to glass by 0.6 to 1.2 V, depending on the layer, so only the mean of many is a prediction. A state's shares are as the DFT code divides it among the atoms, and another division would give other shares.", "zero_of_the_shifts": "The blank only adds HfO₂ to HfO₂, which should shift nothing, yet its vacuum step lies 0.26 ± 0.05 V from that of the stack with no layer, for an unknown cause. So the zero of these shifts is unsure by about that much, and those from the blank were mostly more negative than the measured ones.", "threshold_shift_of_all_cells_V": {"mean": -0.267, "standard_error": 0.06, "cells": 127, "mean_from_the_stack_with_no_layer": -0.001}, "r2SCAN": {"vacuum_step_hafnia_less_silica_eV": -1.492, "slab_gap_eV": 2.513, "highest_filled_state_shares": {"O": 0.87, "Si": 0.0, "Hf": 0.02, "V": 0.0, "Pa": 0.11}, "lowest_empty_state_shares": {"O": 0.22, "Si": 0.0, "Hf": 0.02, "V": 0.71, "Pa": 0.05}, "threshold_shift_V": -0.508, "largest_force_left_eV_per_angstrom": 0.067, "dopants": {"Pa": {"effective_coordination_number": 5.51, "oxygen_bond_angstrom": 2.172, "share_of_its_oxygens_on_Si": 0.08, "share_of_its_oxygens_on_Hf": 0.58}, "V": {"effective_coordination_number": 3.51, "oxygen_bond_angstrom": 1.719, "share_of_its_oxygens_on_Si": 0.0, "share_of_its_oxygens_on_Hf": 0.56}}, "Si_O_Si_bridges": 47, "oxygens_on_one_Si": 2, "O_O_bonds": 0}, "HSE06_on_that_structure": {"vacuum_step_hafnia_less_silica_eV": -1.553, "slab_gap_eV": 3.796}, "structure_from_the_learned_potentials": {"cell_angstrom": [10.5, 10.5, 30.0], "elements": "O O O O Si O O Si O O O Si O O Si O O Si O O O O O O O O O O Si O Si O Si O O Si O Si O O O O Si O Si O O Si O O Si Si Si O O Si O O O O O Si Si O Si Si O Si Si Si O O O O O O O O O O O Hf Hf O Hf Hf O O O O O O O O O O O O O Hf O Hf O Hf O O O Hf O O O O Hf O O O O O Hf O Hf O Hf Hf Hf Hf Hf Hf Hf Hf O O O Hf Hf O O Hf O O O Hf O Hf O O O V Pa O V O O Pa O O O O O Pa O O Pa Pa O O O O Pa O O O", "tags": "1011110101001111001100110100100110001000100101010101011100000001010010011121111122212121112221212222221212111222111122121121111121221222222211121111111111111111111111111111", "positions_angstrom": [[1.262, 1.994, 9.898], [8.316, 8.392, 5.498], [4.841, 4.278, 12.171], [1.4, 0.526, 12.088], [1.526, 2.042, 11.506], [8.803, 4.837, 12.224], [6.318, 6.711, 5.319], [4.374, 2.789, 12.664], [1.421, 1.264, 5.573], [6.358, 0.921, 10.322], [6.534, 1.057, 5.998], [5.37, 5.598, 6.011], [4.725, 9.289, 10.357], [4.385, 5.126, 9.654], [8.727, 9.021, 12.651], [0.305, 2.976, 12.089], [9.181, 1.003, 5.639], [1.27, 0.757, 8.87], [7.677, 10.254, 12.366], [8.202, 2.251, 11.836], [0.269, 9.429, 5.774], [5.67, 9.144, 5.806], [8.162, 7.469, 12.288], [3.278, 7.439, 9.189], [2.613, 5.385, 7.614], [6.64, 5.741, 10.98], [7.86, 4.992, 8.175], [8.038, 2.604, 7.356], [5.043, 5.48, 11.112], [3.978, 0.631, 5.774], [2.709, 4.539, 6.23], [9.077, 6.253, 10.054], [3.669, 8.078, 10.654], [3.137, 3.019, 6.527], [5.168, 0.045, 8.071], [8.206, 8.943, 8.398], [1.064, 9.902, 9.716], [0.126, 0.5, 6.157], [1.202, 4.577, 5.638], [2.591, 0.856, 7.943], [3.816, 2.668, 14.171], [9.595, 8.329, 7.82], [6.825, 8.054, 6.08], [4.351, 6.899, 11.546], [2.78, 1.459, 6.442], [3.058, 2.496, 11.723], [8.992, 4.563, 5.836], [8.15, 6.107, 11.394], [10.44, 6.802, 5.845], [5.686, 1.775, 12.606], [10.389, 5.257, 6.318], [1.103, 9.626, 11.327], [3.793, 6.082, 8.455], [10.136, 9.13, 11.82], [9.402, 3.658, 9.966], [6.989, 1.16, 11.815], [3.939, 5.173, 5.342], [8.042, 10.459, 7.833], [7.034, 8.044, 7.709], [0.086, 0.824, 7.769], [4.993, 6.322, 7.412], [9.786, 8.22, 6.204], [7.77, 4.099, 6.826], [7.334, 9.17, 9.769], [9.235, 4.966, 9.045], [5.893, 10.08, 9.535], [6.305, 4.276, 6.167], [5.329, 0.082, 6.448], [9.31, 3.406, 11.577], [7.97, 1.132, 6.721], [10.423, 5.112, 7.953], [2.346, 8.583, 11.465], [4.597, 3.606, 20.958], [3.661, 3.792, 17.238], [5.752, 7.148, 24.626], [10.002, 7.11, 21.068], [2.031, 1.996, 18.973], [7.194, 3.406, 20.821], [4.541, 0.178, 20.947], [5.082, 7.138, 21.055], [8.515, 1.896, 22.864], [1.795, 8.893, 24.253], [4.381, 0.145, 23.154], [0.678, 3.266, 17.166], [9.629, 3.646, 23.153], [5.862, 5.256, 20.539], [5.793, 5.391, 22.671], [7.332, 6.562, 17.262], [5.862, 3.045, 16.001], [4.425, 7.03, 16.846], [8.194, 7.142, 24.679], [2.943, 0.144, 24.677], [3.266, 5.395, 22.865], [5.873, 9.626, 16.953], [0.502, 7.146, 24.625], [1.87, 0.172, 20.718], [5.752, 3.644, 24.628], [0.545, 8.892, 22.668], [2.943, 3.644, 24.681], [1.794, 5.394, 24.253], [8.194, 0.144, 24.677], [7.047, 8.893, 24.254], [7.268, 8.725, 19.259], [1.795, 1.892, 24.253], [1.991, 7.263, 20.355], [0.543, 5.395, 22.667], [9.791, 8.783, 19.24], [0.766, 8.888, 20.578], [7.665, 5.879, 20.017], [3.266, 1.895, 22.864], [8.517, 8.893, 22.864], [8.514, 5.395, 22.863], [8.538, 7.206, 18.787], [0.604, 1.746, 15.136], [4.4, 5.594, 19.099], [1.942, 5.248, 18.773], [8.194, 3.646, 24.68], [5.793, 1.886, 22.671], [3.12, 7.166, 18.605], [0.542, 1.885, 22.669], [3.285, 3.66, 19.286], [7.106, 0.148, 20.862], [7.046, 1.892, 24.255], [5.721, 8.994, 20.536], [3.19, 0.28, 19.146], [0.703, 5.462, 20.52], [0.679, 1.986, 20.532], [8.467, 3.852, 19.29], [4.38, 3.645, 23.157], [6.008, 1.828, 20.508], [2.943, 7.144, 24.678], [5.794, 8.892, 22.67], [1.871, 3.716, 20.801], [9.631, 0.145, 23.152], [7.046, 5.394, 24.255], [3.266, 8.894, 22.864], [0.503, 3.646, 24.623], [4.381, 7.146, 23.154], [5.753, 0.145, 24.626], [0.502, 0.144, 24.625], [9.866, 0.165, 21.006], [8.576, 0.025, 19.416], [9.875, 3.798, 20.946], [9.631, 7.145, 23.152], [3.525, 0.938, 16.917], [9.868, 5.479, 18.842], [4.212, 8.895, 19.11], [0.409, 9.023, 17.208], [9.482, 1.951, 16.492], [6.709, 5.393, 15.002], [5.037, 8.465, 15.897], [4.608, 1.862, 19.015], [9.696, 5.578, 15.167], [8.149, 6.941, 15.066], [3.906, 9.235, 15.103], [6.256, 7.998, 14.78], [6.401, 4.156, 18.613], [1.684, 9.392, 18.531], [8.957, 8.807, 14.232], [5.726, 5.034, 16.84], [1.665, 7.279, 17.205], [0.991, 9.476, 15.831], [2.447, 2.604, 15.841], [5.792, 1.215, 16.768], [9.584, 1.989, 19.18], [9.708, 10.428, 17.475], [9.644, 7.645, 16.937], [1.899, 4.655, 15.365], [0.612, 5.416, 16.794], [7.15, 1.361, 18.616], [7.717, 1.144, 15.756], [8.568, 3.681, 17.218]]}, "structure_after_r2SCAN": {"cell_angstrom": [10.5, 10.5, 30.0], "elements": "O O O O Si O O Si O O O Si O O Si O O Si O O O O O O O O O O Si O Si O Si O O Si O Si O O O O Si O Si O O Si O O Si Si Si O O Si O O O O O Si Si O Si Si O Si Si Si O O O O O O O O O O O Hf Hf O Hf Hf O O O O O O O O O O O O O Hf O Hf O Hf O O O Hf O O O O Hf O O O O O Hf O Hf O Hf Hf Hf Hf Hf Hf Hf Hf O O O Hf Hf O O Hf O O O Hf O Hf O O O V Pa O V O O Pa O O O O O Pa O O Pa Pa O O O O Pa O O O", "tags": "1011110101001111001100110100100110001000100101010101011100000001010010011121111122212121112221212222221212111222111122121121111121221222222211121111111111111111111111111111", "positions_angstrom": [[1.295, 1.958, 9.946], [8.316, 8.392, 5.498], [4.798, 4.27, 12.134], [1.308, 0.438, 12.075], [1.473, 1.974, 11.568], [8.825, 4.841, 12.232], [6.318, 6.711, 5.319], [4.373, 2.814, 12.725], [1.421, 1.264, 5.573], [6.303, 0.95, 10.281], [6.534, 1.057, 5.998], [5.37, 5.598, 6.011], [4.711, 9.292, 10.362], [4.398, 5.125, 9.643], [8.736, 9.08, 12.464], [0.237, 2.903, 12.117], [9.181, 1.003, 5.639], [1.27, 0.757, 8.87], [7.653, 10.289, 12.253], [8.123, 2.301, 11.79], [0.269, 9.429, 5.774], [5.67, 9.144, 5.806], [8.156, 7.504, 12.297], [3.286, 7.438, 9.181], [2.613, 5.385, 7.614], [6.647, 5.724, 11.017], [7.86, 4.992, 8.175], [8.038, 2.604, 7.356], [5.048, 5.479, 11.098], [3.978, 0.631, 5.774], [2.709, 4.539, 6.23], [9.062, 6.249, 10.066], [3.669, 8.07, 10.644], [3.137, 3.019, 6.527], [5.168, 0.045, 8.071], [8.206, 8.943, 8.398], [1.146, 9.866, 9.647], [0.126, 0.5, 6.157], [1.202, 4.577, 5.638], [2.591, 0.856, 7.943], [4.0, 2.871, 14.296], [9.595, 8.329, 7.82], [6.825, 8.054, 6.08], [4.364, 6.897, 11.534], [2.78, 1.459, 6.442], [2.97, 2.443, 11.951], [8.992, 4.563, 5.836], [8.155, 6.112, 11.424], [10.44, 6.802, 5.845], [5.641, 1.766, 12.591], [10.389, 5.257, 6.318], [1.09, 9.567, 11.239], [3.793, 6.082, 8.455], [10.067, 9.082, 11.529], [9.421, 3.66, 9.963], [6.937, 1.191, 11.762], [3.939, 5.173, 5.342], [8.042, 10.459, 7.833], [7.034, 8.044, 7.709], [0.086, 0.824, 7.769], [4.993, 6.322, 7.412], [9.786, 8.22, 6.204], [7.77, 4.099, 6.826], [7.324, 9.178, 9.766], [9.235, 4.966, 9.045], [5.876, 10.077, 9.528], [6.305, 4.276, 6.167], [5.329, 0.082, 6.448], [9.28, 3.408, 11.566], [7.97, 1.132, 6.721], [10.423, 5.112, 7.953], [2.328, 8.537, 11.453], [4.804, 4.189, 20.918], [3.865, 4.334, 17.224], [5.976, 7.74, 24.586], [10.185, 7.696, 21.006], [2.224, 2.593, 18.948], [7.417, 3.969, 20.828], [4.755, 0.77, 20.912], [5.283, 7.718, 21.005], [8.738, 2.488, 22.824], [2.018, 9.485, 24.212], [4.605, 0.737, 23.113], [0.857, 3.852, 17.145], [9.852, 4.238, 23.113], [6.068, 5.833, 20.513], [6.017, 5.983, 22.63], [7.486, 7.11, 17.297], [6.08, 3.677, 16.038], [4.576, 7.632, 16.816], [8.418, 7.734, 24.638], [3.166, 0.736, 24.637], [3.489, 5.987, 22.825], [5.932, 10.25, 16.938], [0.725, 7.738, 24.584], [2.073, 0.767, 20.687], [5.976, 4.236, 24.588], [0.768, 9.484, 22.627], [3.166, 4.236, 24.64], [2.018, 5.986, 24.212], [8.417, 0.736, 24.636], [7.27, 9.485, 24.214], [7.469, 9.282, 19.255], [2.018, 2.484, 24.212], [2.182, 7.86, 20.325], [0.766, 5.987, 22.626], [10.004, 9.365, 19.186], [0.971, 9.495, 20.543], [7.882, 6.432, 20.012], [3.489, 2.488, 22.824], [8.74, 9.486, 22.823], [8.738, 5.987, 22.822], [8.754, 7.768, 18.809], [0.763, 2.224, 15.241], [4.606, 6.177, 19.047], [2.147, 5.833, 18.726], [8.417, 4.238, 24.64], [6.016, 2.478, 22.63], [3.312, 7.745, 18.587], [0.766, 2.477, 22.628], [3.477, 4.236, 19.272], [7.314, 0.729, 20.846], [7.269, 2.484, 24.214], [5.909, 9.576, 20.503], [3.386, 0.861, 19.108], [0.916, 6.058, 20.481], [0.874, 2.572, 20.491], [8.655, 4.446, 19.291], [4.603, 4.237, 23.116], [6.216, 2.413, 20.484], [3.166, 7.736, 24.638], [6.017, 9.484, 22.63], [2.078, 4.312, 20.775], [9.855, 0.737, 23.111], [7.269, 5.986, 24.214], [3.489, 9.486, 22.823], [0.726, 4.238, 24.582], [4.604, 7.738, 23.114], [5.976, 0.737, 24.586], [0.725, 0.736, 24.584], [10.074, 0.749, 20.96], [8.754, 0.579, 19.405], [10.088, 4.376, 20.901], [9.855, 7.737, 23.111], [3.669, 1.468, 16.951], [10.081, 6.049, 18.809], [4.375, 9.468, 19.106], [0.598, 9.548, 17.191], [9.613, 2.479, 16.565], [6.776, 6.015, 15.071], [5.2, 9.056, 15.864], [4.816, 2.434, 18.98], [9.838, 6.104, 15.19], [8.284, 7.484, 15.164], [4.071, 9.767, 15.011], [6.503, 8.673, 14.81], [6.573, 4.718, 18.642], [1.852, 10.021, 18.487], [9.167, 9.056, 14.015], [5.829, 5.605, 16.883], [1.804, 7.869, 17.225], [1.128, 9.994, 15.792], [2.564, 3.119, 15.896], [5.932, 1.842, 16.803], [9.78, 2.551, 19.121], [9.843, 10.966, 17.408], [9.807, 8.154, 16.922], [2.089, 5.187, 15.399], [0.766, 5.998, 16.759], [7.338, 1.904, 18.579], [7.836, 1.718, 15.803], [8.75, 4.242, 17.235]]}, "run_times": ["melt and quench of 2 cells with the learned potential PET-MAD, 64 runs (172 atoms): 1,989 to 6,439 s each on 4 vCPUs (AMD EPYC, Intel Xeon).", "r²SCAN relaxation, 128 runs (172 atoms): 423 to 2,079 s each on 16 vCPUs (AMD EPYC, Intel Xeon).", "HSE06 single point, 4 runs (172 atoms): 623 to 1,666 s each on 16 vCPUs (AMD EPYC, Intel Xeon)."]}